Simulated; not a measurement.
{"formula": "UIr2Ge2", "space_group": "P4/nmm", "property": "orbital make-up of the electronic states", "method": {"name": "r²SCAN, with Löwdin's projections of the states", "program": "our DFT code", "known_error": "In our tests on 61 crystals, our DFT code and VASP agreed within 0.05 eV on a centre and 1 point on a share nine times in ten, but another choice of orbitals often changes a share by 10 to 60% of itself, and typically moves a centre by 0.1 eV, or by 0.3 for an early metal's d and 0.7 for a metal's p."}, "notes": ["Our DFT code projects the states on free atoms' orbitals, made orthogonal by Löwdin's method, and our own script averages over energy, so counts and shares are approximate.", "A shell's centre is the mean energy of the middle 80% of its filled states, over all its element's atoms, and its marks are the means around their 10% and 90% points. Its count includes its share of the bonds, so a formally empty shell has one too.", "Energies are from the Fermi level, and states are counted down to −12 eV, or −17 for U 6d, Ge 4s and Ge 4p. A shell may have gaps between its marks, so its centre is a mean and needn't be a level. Weight in a distant band can pull a mark far out, and the centre too.", "In reality the 5f states of U are much changed by spin–orbit coupling and by correlation, which are left out, so their figures are only a rough guide.", "Densities of states are of both spins, and are converged to about 5%, except beside narrow peaks and in dips. Those at the Fermi level are averaged over about 0.1 eV, so beside a steep edge they take in its tail.", "The rest of the states lies in shells that aren't named, such as most elements' outer s, or in no orbital, as between the atoms. Most metals' empty p shells aren't projected on, so their neighbours' counts and shares take in part of that weight.", "The d shell of U is wide enough to take in part of the neighbours' states, so its weight in the filled states and at the Fermi level can be too high.", "These states are calculated without spin–orbit coupling, which would split Ir 5d.", "The remaining notes are on the crystal's structure and ground state.", "A partly filled 5f shell has several states in r²SCAN, and a calculation can end in one that is up to 0.1 eV per atom above the lowest, with another gap and another ranking of the magnetic orders. In our tests, r²SCAN's volumes for metals with moments on uranium ran from 4% too small to 7% too large.", "DFT can miss strong correlation in the 5f bands of uranium, so the real states at the Fermi level may be quite different.", "r²SCAN can give a metal moments that are too large, or that the real one lacks, and can choose the wrong order."], "caution": "The crystal's structure or ground state is in some doubt; see the notes after the results.", "structure": {"origin_choice": 2, "cell": {"a": 4.23, "c": 10.027}, "sites": [["U", "2c", 0.25, 0.25, 0.2545], ["Ir", "2a", 0.75, 0.25, 0], ["Ir", "2c", 0.25, 0.25, 0.628], ["Ge", "2b", 0.75, 0.25, 0.5], ["Ge", "2c", 0.25, 0.25, 0.8677]], "relaxed_in": "r²SCAN", "starting_structure": "a calculated one from the Materials Project"}, "values": {"filled_shells": {"U 6d": {"electrons_per_atom": 2.6, "centre_eV": -3.22, "lower_mark_eV": -8.9, "upper_mark_eV": -0.4}, "U 5f": {"electrons_per_atom": 3.0, "centre_eV": -0.58, "lower_mark_eV": -2.5, "upper_mark_eV": -0.1}, "Ir 5d": {"electrons_per_atom": 8.0, "centre_eV": -3.21, "lower_mark_eV": -5.6, "upper_mark_eV": -1.3}, "Ge 4s": {"electrons_per_atom": 1.3, "centre_eV": -9.6, "lower_mark_eV": -11.2, "upper_mark_eV": -4.0}, "Ge 4p": {"electrons_per_atom": 2.7, "centre_eV": -4.12, "lower_mark_eV": -6.8, "upper_mark_eV": -0.8}}, "states_at_the_fermi_level_per_eV_per_atom": 0.65, "mean_states_per_eV_per_atom_in_ranges_from_the_fermi_level": {"−1.5 to 0 eV": 0.87, "−0.3 to 0 eV": 1.09, "0 to 0.3 eV": 0.43, "0 to 1.5 eV": 0.83}, "shares_at_the_fermi_level_percent": {"U 5f": 48, "Ir 5d": 20, "U 6d": 14, "Ge 4p": 13, "Ge 4s": 2, "the rest": 4}, "states_at_the_fermi_level_per_eV_per_atom_of_its_element": {"U 6d": 0.45, "U 5f": 1.55, "Ir 5d": 0.32, "Ge 4s": 0.035, "Ge 4p": 0.21}}, "ground_state": {"method": "r²SCAN", "program": "our DFT code", "energy_above_hull_meV_per_atom": 0, "magnetic_order": "antiferromagnetic"}, "notes_on_the_results": {"notes": ["Within 1.5 eV of the Fermi level the density of states, per eV and atom and averaged over about 0.1 eV, is highest (1.43) at +1.20 eV. Within 1.5 eV of the Fermi level it is lowest (0.38) at +0.35 eV.", "The remaining notes are on the crystal's structure and ground state.", "The ground state's moments on uranium are the spins alone, without the orbital moments that spin–orbit coupling brings. The real moments on uranium, and their order, may be quite different, and in many such metals they vanish."]}, "run_times": {"this_property": ["Our DFT code, r²SCAN single point with density of states (10 atoms, 324 k-points, 1,792-point k-mesh for the density of states, spin-polarised): 75 s on 16 vCPUs (AMD EPYC)."]}}